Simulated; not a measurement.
{"formula": "Ce2InGe2", "space_group": "P4/mbm", "property": "optical response and colour of a metal", "method": {"name": "r²SCAN", "program": "dft", "known_error": "In our tests on 21 metals, its reflectance near 633 nm missed the measured one by 4 percentage points in the median, but by 19 to 28 in copper, TiN and AuAl₂, and in an earlier test by 38 in VN."}, "notes": ["The spectrum is that of independent particles, without local fields or spin–orbit coupling. The free electrons' damping isn't calculated, but taken as 0.1 eV. The transitions between bands are smeared by 0.1 eV, and their lifetimes, which would smooth peaks and dips, are left out.", "A reflectance is a flat surface's at normal incidence, and the colour is that of its mirror reflection in daylight. They and ε are means over polarisations. The film is free-standing and has that mean ε, and the sunlight is AM1.5G. The sphere is far smaller than the wavelength, and a value for a range is a mean over photon energy.", "These are the figures of the magnetic order that is given, and can change much with that order. The plasma energy and colour can be far off if the moments are false. Correlation, which makes the electrons of a narrow f band heavier, is left out, so the real plasma energies are probably lower. r²SCAN misplaces the f levels of Ce, so the transitions from or to them are unreliable.", "The lowest plasmon is taken as the first energy at which ε₁ rises through zero with an ε₂ under 2, or under 5 if that zero is sharp. The strongest peak of energy loss can lie far higher. Over 8 eV ε₁ often grazes zero, so the plasmon can be many eV wide, and another zero could have counted. Its energy hasn't been tested against measurement.", "The remaining notes are on the crystal's structure and ground state.", "r²SCAN leaves the 4f electron of trivalent Ce at the Fermi level, which can make an insulator a metal. A partly filled 4f shell has several states in r²SCAN, and a calculation can end in one that is up to 0.1 eV per atom above the lowest.", "r²SCAN can give a metal moments that are too large, or that the real one lacks, and can choose the wrong order."], "caution": "The crystal's structure or ground state is in some doubt; see the notes after the results.", "values": {"unscreened_plasma_energy_of_free_electrons_eV": 2.05, "least_unscreened_plasma_energy_over_polarisations_eV": 1.48, "polarisation_of_plasmon_and_onset": "along c", "lowest_plasmon_eV": 14.01, "interband_onset_eV": null, "reflectance_percent": {"450 nm": 50, "550 nm": 53, "633 nm": 53, "650 nm": 53}, "permittivity_at_633_nm": {"ε1": 5.3, "ε2": 22}, "interband_ε2": {"0.5 eV": 45, "0.75 eV": 33, "1 eV": 29, "1.25 eV": 26, "1.5 eV": 24, "2 eV": 22, "3 eV": 17, "5 eV": 7.9}, "colour_CIELAB": {"L*": 78, "a*": 0, "b*": 2, "C*": 2}, "sunlight_absorbed_by_an_opaque_piece_percent": 46, "daylight_through_a_10_nm_film_percent": 21, "width_of_hyperbolic_range_eV": 0.0, "absorption_of_a_small_sphere_in_water_um2_per_um3": {"400 to 700 nm": 13, "700 to 1350 nm": 4.5}, "mean_interband_ε2_from_800_to_2500_nm": 30}, "structure": {"cell": {"a": 7.578, "c": 4.37}, "sites": [["Ce", "4g", 0.1814, 0.6814, 0], ["In", "2b", 0, 0, 0.5], ["Ge", "4h", 0.3832, 0.8832, 0.5]], "relaxed_in": "r²SCAN", "starting_structure": "a measured one from the Crystallography Open Database"}, "ground_state": {"method": "r²SCAN", "program": "dft", "energy_above_hull_meV_per_atom": 0, "magnetic_order": "antiferromagnetic", "kind_of_order_is_decided_in_this_method": false}, "notes_on_the_results": {"notes": ["The free electrons' plasma energy is 2.05 eV (1.5 across c and 2.9 along c). The plasmon is given for light polarised along c, where the crystal conducts best. That polarisation's ε₁ first rises through zero at 0.68 eV, but with an ε₂ of 27 that is too damped to count as a plasmon. The lowest zero that is sharp, or has little loss, is the plasmon at 14.01 eV.", "For light polarised along c, the ε₂ of the transitions between bands is already over 1 at 0.3 eV, the lowest energy that is looked at, so no onset is given. A clear window, in which it stays under 1 just above the plasmon, is looked for only where the plasmon lies under 5 eV.", "At 633 nm, depending on the polarisation, it reflects 51% across c and 55% along c, a contrast of 4 points.", "The absorption of a small sphere of it in water has no strong, clear peak between 0.5 and 5 eV, but rises to 64 μm² per μm³ by 5 eV. The sphere's plasmon needs ε₁ near −3.5 and a small ε₂.", "From 2.84 eV to 4.63 eV, ε₁ is negative for one polarisation and positive for another, and that is the widest of several such stretches. But to count as hyperbolic it has to be larger in size than ε₂ in both, and no such range is 0.05 eV wide. Within that stretch it comes nearest at 4.00 eV, where ε is −4.5 + 12i across c and 2.3 + 9.4i along c.", "The remaining notes are on the crystal's structure and ground state.", "The magnetic order is undecided, since the lowest states are too close to rank with confidence."]}, "run_times": {"this_property": ["r²SCAN single point with independent-particle optics (20 atoms, 192 k-points, 235 empty bands, spin-polarised): 2.4 h on 16 vCPUs (AMD EPYC)."]}}